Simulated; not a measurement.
{"material": "Hf0.5Zr0.5O2 with Gd on 6.25% of the cation sites and compensating vacancies on 1.56% of the O sites, as a (001) film at -1% biaxial strain", "wanted": "its permittivity, stiffness and piezoelectric constants", "series": ["Hf0.5Zr0.5O2 with 2 X on cation sites and 1 anion vacancy, in a cell of 32 formula units, as a (001) film at -1% strain: the element X changes", "Hf0.5Zr0.5O2 with 2 Gd on cation sites and 1 anion vacancy, in a cell of 32 formula units, as a (001) film: the strain changes", "Fluorite oxides with 2 Gd on cation sites and 1 anion vacancy, in a cell of 32 formula units, as a (001) film at -1% strain: the host changes"], "method": "Plane-wave PAW DFT in our DFT code, at 0 K, in a neutral periodic cell of 32 formula units, Hf15Zr15Gd2O63, with a smooth cutoff centred at 570 eV (510 in HSE06). Structures were searched with the learned potential PET-MAD, and relaxed on the forces of r²SCAN+rVV10. The cations are in one fixed quasi-random arrangement. Vacancies and guest anions are on the lowest sites that a search of each stress-free phase found. The search for the tetragonal phase leans against forms in which Hf and Zr lose their eighth bond, so such a form can lie lower. The film is a bulk cell with no surfaces, whose plane is held at this strain from the same composition's stress-free polar phase (positive is tensile). It can stretch and shear out of that plane. The other phases are clamped to that plane, each in the lowest of the orientations that fit it best. One that wasn't found may last in an orientation that fits less well. The 4f shell of Gd is held in the core. Values in r²SCAN, PBEsol and LDA are each relaxed again in that functional, on its own lattice. Gaps are between the last filled and the first empty level on four k-points that include Γ, after a search for lower electronic states, and HSE06's are on the r²SCAN+rVV10 structures. Optical permittivities and Born charges are by perturbation theory, on k-points that our DFT code refines. The ions' harmonic response, the stiffness and the Berry phases are by finite differences on the k-point (¼, ¼, ¼).", "definitions": "Permittivities are relative and at fixed strain, stiffnesses are at fixed field, and piezoelectric constants are the proper ones. All are those of one domain, with no part from moving walls, hopping defects or a change of phase. Axes 1, 2 and 3 are x, y and z, which lie along or near each cell's a, b and c. In the polar phase a is the long axis, and c points along the polarisation as counted from the fluorite structure. The tetragonal phase has a cell like the fluorite's, and its fourfold axis is that of its largest shift, which is usually a. d33f is along the normal of the film, with the plane across it clamped. A mean is a third of the trace. Stiffnesses are the slopes of the stress in the strained state, and C13 is that of σ3. The effective polar frequency is that at which one vibration with all the Born charges' strength would give the ions' part of the permittivity. The shifts are means along axis 3, for a field or a strain along it, and linearity is tested only there. Coordinations are Hoppe's effective ones.", "known_errors": ["Mean errors of r²SCAN+rVV10 against measurements at room temperature, with marks that were set beforehand: monoclinic and polar fluorites' static permittivity, 17% on 4 values (mark 25%); bulk yttria-stabilised zirconia's static permittivity, 21% on 4 values (mark 20%) and 44% on 1 change with doping, which misses; doped tetragonal and cubic films' static permittivity, 41% on 6 values (mark 25%), which misses; yttria-stabilised zirconia's optical permittivity, 9% on 1 value (mark 10%).", "For HfO2 and its alloys alone, the sizes were off by these amounts: static permittivity −31 to +145% (8 values).", "For ZrO2 and its alloys alone, the sizes were off by these amounts: static permittivity −11 to +27% (6 values); optical permittivity +9% (1 value).", "Laboratories differ by up to about half on these permittivities. Stiffnesses, piezoelectric constants, strained films and uncompensated vacancies weren't checked against measurements.", "Against denser k-meshes, in one or two doped cells, the semilocal permittivities, stiffnesses and e33 moved by 0.2% at most, and the shears' e by under 2%, but the one k-point splits tetragonal HfO2's two equal principal values by up to 6%.", "In 16 polar cells VASP, along our DFT code's patterns of shifts, differed on average by 2.9% in the ions' part of ε33, 3.7% in e33 and 0.6% in C33.", "In 3 doped hafnias, the standard deviation between two or three quasi-random arrangements was 0 to 2% in the monoclinic phase's mean static permittivity, 1 to 5% in the polar one's, 18 to 39% in the tetragonal one's and 7 to 43% in e33.", "In 5 doped zirconias, the standard deviation between two or three quasi-random arrangements was 0 to 1% in the monoclinic phase's mean static permittivity, 1 to 10% in the polar one's, 2 to 7% in the tetragonal one's and 3 to 32% in e33."], "doubts": ["Some of these results are doubtful; see the notes after them."], "phases": {"polar orthorhombic (Pca2₁)": {"mean_static_permittivity": {"r²SCAN+rVV10": 22.3, "r²SCAN": 22.9, "PBEsol": 23.6, "LDA": 22.4}, "static_permittivity_normal_to_the_film": {"r²SCAN+rVV10": 24.6, "r²SCAN": 25.1, "PBEsol": 25.4, "LDA": 24.3}, "static_permittivity_11_22_33": {"r²SCAN+rVV10": [19.4, 23.1, 24.6], "r²SCAN": [19.8, 23.8, 25.1], "PBEsol": [20.5, 24.8, 25.4], "LDA": [19.4, 23.6, 24.3]}, "mean_optical_permittivity": {"r²SCAN+rVV10": 4.84, "r²SCAN": 4.82, "PBEsol": 5.26, "LDA": 5.27}, "e33_C_per_m2": {"r²SCAN+rVV10": -1.27, "r²SCAN": -1.06, "PBEsol": -1.15, "LDA": -1.39}, "e31_C_per_m2": {"r²SCAN+rVV10": -0.98, "r²SCAN": -1.13, "PBEsol": -0.89, "LDA": -0.64}, "e32_C_per_m2": {"r²SCAN+rVV10": -1.66, "r²SCAN": -1.59, "PBEsol": -1.54, "LDA": -1.56}, "e15_C_per_m2": {"r²SCAN+rVV10": -0.09, "r²SCAN": -0.13, "PBEsol": -0.08, "LDA": -0.01}, "e24_C_per_m2": {"r²SCAN+rVV10": 0.72, "r²SCAN": 0.72, "PBEsol": 0.77, "LDA": 0.8}, "d33f_pm_per_V": {"r²SCAN+rVV10": -3.36, "r²SCAN": -2.76, "PBEsol": -3.11, "LDA": -3.64}, "C11_C22_C33_GPa": {"r²SCAN+rVV10": [406, 384, 389], "r²SCAN": [391, 386, 394], "PBEsol": [390, 372, 378], "LDA": [420, 390, 392]}, "C23_C13_C12_GPa": {"r²SCAN+rVV10": [133, 129, 172], "r²SCAN": [134, 122, 164], "PBEsol": [133, 128, 168], "LDA": [140, 144, 186]}, "C44_C55_C66_GPa": {"r²SCAN+rVV10": [88, 87, 126], "r²SCAN": [87, 83, 122], "PBEsol": [82, 81, 119], "LDA": [86, 88, 127]}, "gap_eV": {"r²SCAN+rVV10": 3.79, "r²SCAN": 3.85, "PBEsol": 3.38, "LDA": 3.34, "HSE06": 4.89}, "lattice_constants_A": {"r²SCAN+rVV10": [5.216, 5.007, 5.129], "r²SCAN": [5.231, 5.02, 5.143], "PBEsol": [5.207, 5.002, 5.123], "LDA": [5.161, 4.965, 5.082]}, "what_explains_them_in_r²SCAN+rVV10": {"angles_deg": [89.6, 90.0, 90.0], "volume_per_cation_site_A3": 33.49, "density_g_per_cm3": 8.318, "by_element": {"Gd": {"coordination": 6.4, "bond_A": 2.286, "bader_charge_e": 2.19, "mean_born_charge_e": 4.05, "shift_against_O_pm_per_MV_per_cm": 1.09, "shift_against_O_pm_per_percent_of_strain": -1.89}, "Hf": {"coordination": 6.7, "bond_A": 2.124, "bader_charge_e": 2.72, "mean_born_charge_e": 5.22, "shift_against_O_pm_per_MV_per_cm": 0.8, "shift_against_O_pm_per_percent_of_strain": -0.98}, "Zr": {"coordination": 6.6, "bond_A": 2.134, "bader_charge_e": 2.68, "mean_born_charge_e": 5.3, "shift_against_O_pm_per_MV_per_cm": 0.82, "shift_against_O_pm_per_percent_of_strain": -0.94}, "O": {"coordination": 3.4, "bond_A": 2.133, "bader_charge_e": -1.36, "mean_born_charge_e": -2.63}}, "mean_stress_in_the_plane_GPa": -4.6, "anions'_mean_polar_shift_A": 0.28, "vacancies'_and_guest_anions'_sites": [{"what": "anion vacancy", "bonded_sites": ["Gd", "Hf", "Zr"], "nearest_dopant_A": 2.0}], "effective_polar_frequency_per_cm": 310, "ions'_part_of_the_permittivity_33": {"linear": 19.8, "between fields of ±1 MV/cm": 19.8}, "with_the_ions_clamped": {"e33_C_per_m2": 0.62, "C33_GPa": 437}, "ions'_part_of_e33_C_per_m2": {"linear": -1.89, "between strains of ±0.5%": -1.89}}}, "tetragonal (P4₂/nmc)": {"orientation": "It has its fourfold axis along the film's normal.", "static_permittivity_normal_to_the_film": {"r²SCAN+rVV10": 21.7, "r²SCAN": 21.8, "PBEsol": 23.1}, "static_permittivity's_principal_values": {"r²SCAN+rVV10": [21.6, 38.3, 46.9], "r²SCAN": [21.6, 33.5, 37.5], "PBEsol": [22.9, 35.1, 38.9]}, "mean_optical_permittivity": {"r²SCAN+rVV10": 4.85, "r²SCAN": 4.8, "PBEsol": 5.26}, "gap_eV": {"r²SCAN+rVV10": 4.57, "r²SCAN": 4.61, "PBEsol": 4.06, "HSE06": 5.72}, "lattice_constants_A": {"r²SCAN+rVV10": [5.216, 5.007, 5.188], "r²SCAN": [5.231, 5.02, 5.219], "PBEsol": [5.207, 5.002, 5.181]}, "share_of_Hf_and_Zr_with_eight_bonds_of_those_that_vacancies_allow": {"r²SCAN+rVV10": 0.57, "r²SCAN": 0.46, "PBEsol": 0.46}, "no_value": {"LDA": "The relaxation turned it, to have its fourfold axis in the film's plane."}, "what_explains_them_in_r²SCAN+rVV10": {"angles_deg": [91.8, 89.9, 90.0], "volume_per_cation_site_A3": 33.86, "density_g_per_cm3": 8.227, "by_element": {"Gd": {"coordination": 7.7, "bond_A": 2.357, "bader_charge_e": 2.22, "mean_born_charge_e": 4.03, "shift_against_O_pm_per_MV_per_cm": 0.58}, "Hf": {"coordination": 6.3, "bond_A": 2.115, "bader_charge_e": 2.72, "mean_born_charge_e": 5.2, "shift_against_O_pm_per_MV_per_cm": 0.65}, "Zr": {"coordination": 6.8, "bond_A": 2.158, "bader_charge_e": 2.7, "mean_born_charge_e": 5.36, "shift_against_O_pm_per_MV_per_cm": 0.68}, "O": {"coordination": 3.3, "bond_A": 2.148, "bader_charge_e": -1.36, "mean_born_charge_e": -2.64}}, "mean_stress_in_the_plane_GPa": 0.1, "anions'_mean_tetragonal_shift_along_a_b_c_A": [0.07, 0.01, 0.25], "vacancies'_and_guest_anions'_sites": [{"what": "anion vacancy", "bonded_sites": ["Hf", "Hf", "Hf", "Zr"], "nearest_dopant_A": 4.2}], "effective_polar_frequency_per_cm": 231, "ions'_part_of_the_permittivity_33": {"linear": 17.1, "between fields of ±1 MV/cm": 17.1}}}, "monoclinic (P2₁/c)": {"orientation": "It has its long axis (when stress-free) along the film's normal and its twofold axis in the film's plane.", "mean_static_permittivity": {"r²SCAN+rVV10": 17.7, "r²SCAN": 18.1, "PBEsol": 18.6, "LDA": 17.7}, "static_permittivity_normal_to_the_film": {"r²SCAN+rVV10": 15.4, "r²SCAN": 15.7, "PBEsol": 16.0, "LDA": 15.2}, "static_permittivity's_principal_values": {"r²SCAN+rVV10": [15.1, 18.7, 19.4], "r²SCAN": [15.4, 19.2, 19.7], "PBEsol": [15.7, 19.6, 20.4], "LDA": [15.0, 18.5, 19.5]}, "mean_optical_permittivity": {"r²SCAN+rVV10": 4.69, "r²SCAN": 4.65, "PBEsol": 5.07, "LDA": 5.09}, "gap_eV": {"r²SCAN+rVV10": 4.23, "r²SCAN": 4.29, "PBEsol": 3.77, "LDA": 3.71, "HSE06": 5.36}, "lattice_constants_A": {"r²SCAN+rVV10": [5.216, 5.007, 5.344], "r²SCAN": [5.231, 5.02, 5.373], "PBEsol": [5.207, 5.002, 5.35], "LDA": [5.161, 4.965, 5.301]}, "what_explains_them_in_r²SCAN+rVV10": {"angles_deg": [98.1, 90.1, 90.0], "volume_per_cation_site_A3": 34.55, "density_g_per_cm3": 8.063, "by_element": {"Gd": {"coordination": 6.8, "bond_A": 2.281, "bader_charge_e": 2.19, "mean_born_charge_e": 3.96, "shift_against_O_pm_per_MV_per_cm": 0.43}, "Hf": {"coordination": 6.5, "bond_A": 2.113, "bader_charge_e": 2.71, "mean_born_charge_e": 5.15, "shift_against_O_pm_per_MV_per_cm": 0.43}, "Zr": {"coordination": 6.6, "bond_A": 2.127, "bader_charge_e": 2.67, "mean_born_charge_e": 5.23, "shift_against_O_pm_per_MV_per_cm": 0.45}, "O": {"coordination": 3.4, "bond_A": 2.126, "bader_charge_e": -1.35, "mean_born_charge_e": -2.6}}, "mean_stress_in_the_plane_GPa": -5.4, "vacancies'_and_guest_anions'_sites": [{"what": "anion vacancy", "bonded_sites": ["Hf", "Hf", "Zr"], "nearest_dopant_A": 3.5}], "effective_polar_frequency_per_cm": 354, "ions'_part_of_the_permittivity_33": {"linear": 10.9, "between fields of ±1 MV/cm": 10.9}}}}, "changes": {"from": "Hf0.5Zr0.5O2 with Gd on 6.25% of the cation sites and compensating vacancies on 1.56% of the O sites, as a (001) film at 0% biaxial strain", "the polar phase's static permittivity normal to the film": {"r²SCAN+rVV10": -0.3, "r²SCAN": -0.5, "PBEsol": -0.4, "LDA": -0.1, "methods_agree_on_the_sign": "too close to tell"}, "the polar phase's e33, in C/m²": {"r²SCAN+rVV10": 0.24, "r²SCAN": 0.27, "PBEsol": 0.24, "LDA": 0.21, "methods_agree_on_the_sign": "yes"}, "the polar phase's d33 with its plane clamped, in pm/V": {"r²SCAN+rVV10": 0.76, "r²SCAN": 0.82, "PBEsol": 0.8, "LDA": 0.71, "methods_agree_on_the_sign": "yes"}, "the monoclinic phase's static permittivity normal to the film, with its long axis (when stress-free) along the film's normal and its twofold axis in the film's plane": {"r²SCAN+rVV10": -0.2, "r²SCAN": -0.3, "PBEsol": -0.3, "LDA": -0.2, "methods_agree_on_the_sign": "too close to tell"}}, "r²SCAN+rVV10_structure_of_the_polar_phase": {"cell_A": [[10.432, 0.0, 0.0], [0.0, 10.015, 0.0], [0.0, 0.065, 10.258]], "fractional_positions": {"Gd": "0.9892 0.9959 0.9961; 0.7613 0.4928 0.7435", "Hf": "0.9842 0.9896 0.5011; 0.0196 0.7589 0.2499; 0.9848 0.4891 0.4965; 0.0148 0.2594 0.7495; 0.7353 0.7596 0.4962; 0.7341 0.2559 0.4987; 0.4984 0.7634 0.7407; 0.5147 0.7591 0.2483; 0.4859 0.4893 0.0039; 0.4866 0.4872 0.5036; 0.5162 0.2556 0.7521; 0.2665 0.9907 0.2483; 0.2353 0.7569 0.9998; 0.2325 0.7581 0.4972; 0.2333 0.2624 0.0042", "Zr": "0.0183 0.7552 0.7480; 0.9859 0.4899 0.9999; 0.0180 0.2604 0.2516; 0.7640 0.9862 0.7455; 0.7679 0.9936 0.2552; 0.7393 0.7672 0.0177; 0.7665 0.4911 0.2511; 0.7344 0.2590 0.0027; 0.4840 0.9920 0.9970; 0.4836 0.9931 0.4971; 0.5157 0.2591 0.2510; 0.2595 0.9925 0.7498; 0.2681 0.4875 0.7505; 0.2685 0.4920 0.2526; 0.2337 0.2572 0.5005", "O": "0.8576 0.8432 0.8701; 0.8814 0.8484 0.6226; 0.8712 0.8527 0.3772; 0.8785 0.8491 0.1339; 0.9384 0.5905 0.8205; 0.8231 0.5905 0.5491; 0.9388 0.5858 0.3102; 0.8108 0.5853 0.0557; 0.8739 0.3420 0.8775; 0.8831 0.3507 0.6211; 0.8672 0.3539 0.3757; 0.8827 0.3585 0.1275; 0.9299 0.0846 0.7951; 0.8116 0.0811 0.5596; 0.9363 0.0891 0.3218; 0.8094 0.0936 0.0798; 0.6153 0.8597 0.8723; 0.6272 0.8884 0.6235; 0.6161 0.8915 0.3753; 0.6304 0.9007 0.1273; 0.5846 0.6444 0.5953; 0.6858 0.6641 0.3165; 0.5703 0.6581 0.0723; 0.6131 0.3883 0.8788; 0.6265 0.3804 0.6196; 0.6194 0.3968 0.3755; 0.6319 0.3949 0.1269; 0.6772 0.1473 0.8277; 0.5672 0.1529 0.5743; 0.6814 0.1605 0.3234; 0.5610 0.1612 0.0704; 0.3635 0.8543 0.8714; 0.3774 0.8551 0.6189; 0.3661 0.8530 0.3707; 0.3858 0.8542 0.1210; 0.4524 0.5893 0.8246; 0.3273 0.5949 0.5748; 0.4379 0.5918 0.3267; 0.3212 0.5908 0.0717; 0.3684 0.3537 0.8757; 0.3834 0.3525 0.6261; 0.3707 0.3559 0.3779; 0.3817 0.3543 0.1264; 0.4320 0.0847 0.8157; 0.3154 0.0891 0.5693; 0.4340 0.0883 0.3182; 0.3158 0.0876 0.0671; 0.1221 0.8836 0.8673; 0.1318 0.8937 0.6201; 0.1179 0.8958 0.3745; 0.1411 0.8872 0.1289; 0.1917 0.6543 0.8208; 0.0722 0.6554 0.5681; 0.1856 0.6599 0.3215; 0.0655 0.6625 0.0676; 0.1200 0.3931 0.8758; 0.1331 0.3944 0.6266; 0.1200 0.3956 0.3761; 0.1358 0.4034 0.1267; 0.1774 0.1558 0.8286; 0.0663 0.1595 0.5690; 0.1873 0.1599 0.3202; 0.0716 0.1744 0.0783"}}, "notes_on_the_results": {"doubts": ["In every method the tetragonal cell has distorted with the cell's own period, and only 46 to 57% of the Hf and Zr that could have eight bonds keep them. That can halve its permittivity."]}, "run_times": ["one phase's search with PET-MAD, and its r²SCAN+rVV10 relaxations in our DFT code, 3 runs (95 atoms): 1,037 to 1,419 s each on 4 vCPUs (AMD EPYC).", "one phase's search with PET-MAD, and its r²SCAN+rVV10 relaxations in our DFT code, 3 runs (95 atoms): 1,572 to 1,652 s each on 8 vCPUs (AMD EPYC).", "one phase's r²SCAN+rVV10 relaxations in our DFT code as a clamped film, with starts and steps from PET-MAD, 3 runs (95 atoms): 177 to 2,027 s each on 8 vCPUs (AMD EPYC, Intel Xeon).", "r²SCAN+rVV10 relaxations and responses to fields and strains, for 3 phases, in our DFT code (95 atoms): 6,721 s on 16 vCPUs (Intel Xeon).", "the phases relaxed again in r²SCAN, in our DFT code, with steps from PET-MAD (95 atoms): 432 s on 8 vCPUs (Intel Xeon).", "r²SCAN relaxations and responses to fields and strains, for 3 phases, in our DFT code (95 atoms): 4,647 s on 16 vCPUs (Intel Xeon Platinum 8259CL).", "the phases relaxed again in PBEsol, in our DFT code, with steps from PET-MAD (95 atoms): 187 s on 8 vCPUs (AMD EPYC).", "PBEsol relaxations and responses to fields and strains, for 3 phases, in our DFT code (95 atoms): 2,545 s on 16 vCPUs (AMD EPYC).", "the phases relaxed again in LDA, in our DFT code, with steps from PET-MAD (95 atoms): 505 s on 8 vCPUs (AMD EPYC 9755).", "LDA relaxations and responses to fields and strains, for 3 phases, in our DFT code (95 atoms): 2,379 s on 16 vCPUs (AMD EPYC 9755).", "HSE06 single points in our DFT code, with a search for lower electronic states (95 atoms): 1,610 s on 16 vCPUs (AMD EPYC 9755)."]}